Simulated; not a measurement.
{"formula": "LaRhIrAl5", "space_group": "Imm2", "property": "Mössbauer parameters", "of": {"nucleus": "193Ir"}, "method": {"name": "r²SCAN", "program": "dft", "known_error": "These runs use's own PAW data, which differ from the ground state's."}, "notes": ["Spin–orbit coupling is left out, which can move the gradients at and beside Ir. In our tests it moved some heavy elements' by next to nothing, and Bi's in Bi₂Se₃ by over half."], "structure": {"cell": {"a": 4.095, "b": 7.256, "c": 9.908}, "sites": [["La", "2a", 0, 0, 0], ["Rh", "2b", 0, 0.5, 0.237], ["Ir", "2b", 0, 0.5, 0.7603], ["Al", "2b", 0, 0.5, 0.0001], ["Al", "4d", 0, 0.1882, 0.3383], ["Al", "4d", 0, 0.1877, 0.6573]], "relaxed_in": "r²SCAN", "starting_structure": "a calculated one from the Open Quantum Materials Database"}, "values": {"sites": {"Ir": {"isomer_shift_mm_per_s": 1.24, "quadrupole_splitting_mm_per_s": 0.27, "Vzz_1e21_V_per_m2": 1.74, "asymmetry": 0.31, "Vzz_axis": "along b"}}}, "ground_state": {"method": "r²SCAN", "program": "dft", "energy_above_hull_meV_per_atom": 59, "magnetic_order": "none"}, "notes_on_the_results": {"notes": ["The parameters are for atoms at rest. Velocities are for the γ ray of 73 keV. The splitting has the sign of eQVzz, for the ground level's tabulated quadrupole moment Q of +751 mb (Stone, IAEA, INDC(NDS)-0833, 2021).", "At Ir, a coarser mesh of k-points changes the quadrupole splitting by 0.02 mm/s.", "By Löwdin's projections in the DFT code, Ir's d orbitals hold 8.24 electrons, and dxy + dx²−y² − (dxz + dyz)/2 − dz² is +0.02, with z along the axis of Vzz. These counts move charge from anions to cations, so they compare only between sites with like neighbours, and to about 0.03 electron. A positive imbalance makes Vzz more positive, but uneven p orbitals, which aren't counted, often outweigh it.", "The isomer shift is against Ir metal, from the density at the nucleus by a straight line that is fitted to the measured shifts of 7 sites. So few sites make the known error itself unsure, and five of them are complex ions, which we calculated in salts of our own choice."]}, "run_times": {"this_property": ["r²SCAN single point with electric field gradients (8 atoms, 2,880 k-points): 84 s on 4 vCPUs (Intel Xeon).", "r²SCAN single point with electric field gradients on a coarser k-mesh as a check (8 atoms, 1,536 k-points): 60 s on 4 vCPUs (Intel Xeon).", "r²SCAN single point (8 atoms, 576 k-points): 26 s on 4 vCPUs (Intel Xeon).", "Together these used 11 vCPU-minutes."]}}